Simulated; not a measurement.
{"formula": "Y2ScPd3", "space_group": "P-3m1", "property": "relaxed structure and formation energy", "method": {"name": "r²SCAN", "program": "dft", "known_error": "On alloys and other crystals with few anions or none in our tests, it missed measured formation enthalpies by 0.05 eV per atom and volumes by 1.5% on average. Its competing phases and elements may have used any of our builds. Put on one zero, their energies agreed within 0.13 meV per atom in nine of ten, but about one magnetic run in fifty ended in another state."}, "notes": ["A learned potential took the relaxation's first steps, and DFT finished it. No distortion of lower symmetry was looked for, except any that an order of spins or orbitals brings, so the crystal may be unstable against one.", "The hull is built from a list of measured and predicted phases of these elements, in the same method. Most of those were relaxed by a learned potential and then loosely by DFT, which in a few left the potential's cell as it was.", "In our tests the cohesive energies of 22 transition metals missed by 0.4 eV per atom on average, and a compound carries its elements' errors in proportion.", "The states at the Fermi level are averaged over about 0.1 eV.", "A label such as Y1 counts that element's sites, in the structure's order.", "The formation energy is relative to hcp Y (ferromagnetic in r²SCAN, unlike the real metal; the moments lower that metal by about 40 meV per Y atom), hcp Sc (ferromagnetic in r²SCAN, unlike the real metal; the moments lower that metal by about 40 meV per Sc atom) and fcc Pd (ferromagnetic in r²SCAN, unlike the real metal; the moments lower that metal by about 10 meV per Pd atom).", "Our list of phases has no other structure of this formula, so none was compared."], "values": {"formation_energy_eV_per_atom": -0.872, "energy_above_hull_meV_per_atom": 44, "cohesive_energy_eV_per_atom": 4.97, "band_gap_eV": 0.0, "states_at_fermi_level_per_eV_per_atom": 0.6, "unenhanced_sommerfeld_coefficient_mJ_per_K2_per_mol_of_atoms": 1.41, "density_g_per_cm3": 7.39, "volume_Å3_per_atom": 20.29, "magnetic_order": "none", "dimensions_of_bonding": 3, "is_polar": false, "nearest_neighbours_Å": {"Sc–Pd": 2.85, "Y–Pd": 2.9}, "neighbours": {"Y1": "8 Pd (6 at 3.03 and 2 at 3.07 Å) and 6 Y at 3.48 Å", "Y2": "8 Pd (2 at 2.90 and 6 at 2.97 Å) and 6 Sc at 3.41 Å", "Y3": "8 Pd at 2.93 to 3.23 Å, 3 Sc at 3.42 Å and 3 Y at 3.48 Å", "Sc": "8 Pd (1 at 2.85, 1 at 2.93 and 6 at 2.96 Å) and 6 Y (3 at 3.41 and 3 at 3.42 Å)", "Pd1": "5 Y (1 at 2.90, 3 at 2.98 and 1 at 3.07 Å), 3 Sc at 2.96 Å and 6 Pd (3 at 3.39 and 3 at 3.40 Å)", "Pd2": "4 Y (1 at 2.93 and 3 at 2.97 Å), 4 Sc (1 at 2.93 and 3 at 2.96 Å) and 6 Pd (3 at 3.40 and 3 at 3.42 Å)", "Pd3": "1 Sc at 2.85 Å, 7 Y (3 at 2.94, 3 at 3.03 and 1 at 3.23 Å) and 3 Pd at 3.39 Å"}, "lowest_mixture_of_other_formulas": [{"formula": "YPd", "space_group": "Cmcm", "share_of_atoms": 0.667, "formation_energy_eV_per_atom": -0.921, "structure_is_from": "the Materials Project"}, {"formula": "ScPd", "space_group": "Pm-3m", "share_of_atoms": 0.333, "formation_energy_eV_per_atom": -0.908, "structure_is_from": "the Materials Project"}], "energy_above_that_mixture_meV_per_atom": 44}, "structure": {"cell": {"a": 4.852, "c": 11.944}, "sites": [["Y", "1a", 0, 0, 0], ["Y", "1b", 0, 0, 0.5], ["Y", "2d", "1/3", "2/3", 0.1728], ["Sc", "2d", "1/3", "2/3", 0.6633], ["Pd", "2c", 0, 0, 0.257], ["Pd", "2d", "1/3", "2/3", 0.4179], ["Pd", "2d", "1/3", "2/3", 0.9023]], "relaxed_in": "r²SCAN", "before_relaxation": {"source": "a calculated one from the Alexandria database", "space_group": "P-3m1", "cell": {"a": 4.886, "c": 11.984}, "sites": [["Y", "1a", 0, 0, 0], ["Y", "1b", 0, 0, 0.5], ["Y", "2d", "1/3", "2/3", 0.1727], ["Sc", "2d", "1/3", "2/3", 0.6639], ["Pd", "2c", 0, 0, 0.2565], ["Pd", "2d", "1/3", "2/3", 0.4181], ["Pd", "2d", "1/3", "2/3", 0.9055]]}}, "notes_on_the_results": {"notes": ["No lower state came from starting with parallel or opposed spins."]}, "run_times": {"relaxation_and_ground_state": ["The learned potential PET-MAD, first guess at the structure, which DFT may not use (12 atoms): 18 s on 4 vCPUs (Intel Xeon).", "r²SCAN single point, 8 runs (12 atoms): from 10 s (144 k-points, light settings) to 30 s (144 k-points, spin-polarised, light settings) on 4 vCPUs (Intel Xeon), summing to 2.7 min.", "r²SCAN single point, 4 runs (24 atoms, spin-polarised, light settings): from 14 s to 66 s (both of those: 128 k-points) on 16 vCPUs (Intel Xeon), summing to 2.3 min.", "r²SCAN relaxation (12 atoms, 243 k-points, 4 steps): 13 s on 16 vCPUs (Intel Xeon).", "r²SCAN single point with band energies (12 atoms, 243 k-points, bands at 139 k-points): 22 s on 16 vCPUs (Intel Xeon).", "Together these used 58 vCPU-minutes."]}}